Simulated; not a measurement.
{"formula": "Dy3NiGaS7", "space_group": "P6_3", "property": "band gap and magnetic moments under pressure", "method": {"name": "r²SCAN, from cells of slightly less and more volume with the shape and atoms relaxed, at 0 K", "program": "our DFT code", "known_error": "In our tests of r²SCAN on nine mostly stiff crystals without moments, the gap's dE/d ln V was on average 1.0 eV from the measured one and its dE/dP 7 meV per GPa, though a soft crystal's error per GPa can be many times that, and those tests say nothing of a magnet's slopes; none of those tests used our PAW files with 4f in the core."}, "notes": ["With 4f held in the core, the band edges are those of the other electrons, and the real crystal may have a 4f level between them.", "The remaining notes are on the crystal's structure and ground state.", "Dy is calculated as trivalent, with its 4f electrons held in the core, so their moment and levels are left out. Its PAW file is pslibrary's, regenerated with an added f projector that was set by agreement with VASP.", "r²SCAN can choose the wrong magnetic order, or give one to a crystal that really has none."], "caution": "The crystal's structure or ground state is in some doubt; see the notes after the results.", "values": {"gap_slope_with_pressure_meV_per_GPa": -25.8, "gap_slope_with_log_volume_eV": 1.78, "least_direct_gap_slope_with_log_volume_eV": 1.36, "log_moment_slope_with_log_volume": 0.11, "hydrostatic_bulk_modulus_GPa": 68.9}, "structure": {"cell": {"a": 9.555, "c": 6.143}, "sites": [["Dy", "6c", 0.1564, 0.3763, 0], ["Ni", "2a", 0, 0, 0.3331], ["Ga", "2b", "1/3", "2/3", 0.4264], ["S", "2b", "1/3", "2/3", 0.7913], ["S", "6c", 0.0875, 0.5666, 0.2691], ["S", "6c", 0.1014, 0.2322, 0.5937]], "relaxed_in": "r²SCAN", "starting_structure": "a calculated one from the Materials Project"}, "ground_state": {"method": "r²SCAN", "program": "our DFT code", "energy_above_hull_meV_per_atom": 1, "band_gap_eV": 1.6, "magnetic_order_without_4f_moments": "antiferromagnetic"}, "notes_on_the_results": {"notes": ["With 2% less and more volume (steps of 0.02 in ln V), and the shape and atoms relaxed, in the same magnetic order, the pressure changes by +1.44 and −1.32 GPa, which is a bulk modulus of 68.9 GPa. Each 1% of volume changes a by 0.36% and c by 0.29%.", "The r²SCAN gap changes by −36 meV when squeezed and by +35 meV when stretched, so dE/d ln V is 1.78 eV and dE/dP is −25.8 meV per GPa.", "The least direct gap changes by −28 meV when squeezed and by +27 meV when stretched, so its dE/d ln V is 1.36 eV and its dE/dP is −19.8 meV per GPa.", "The integral of the spin density's size, which is 0.16 μB per atom, changes by −0.22% when squeezed and by +0.21% when stretched, so d ln m/d ln V is 0.11.", "The remaining notes are on the crystal's structure and ground state.", "Without a U, the gap in r²SCAN of a compound with moments on an open d shell can be several times too narrow."]}, "run_times": {"this_property": ["Our DFT code, r²SCAN relaxation in a fixed cell, 5 runs (24 atoms, 96 k-points, spin-polarised): from 45 s (2 steps) to 1.7 min (5 steps) on 16 vCPUs (AMD EPYC), summing to 5.8 min.", "Our DFT code, r²SCAN single point with band energies, 3 runs (24 atoms, 96 k-points, bands at 44 k-points, spin-polarised): 50 to 65 s each on 16 vCPUs (AMD EPYC), summing to 3.0 min.", "Together these used 2.3 vCPU-hours."]}}